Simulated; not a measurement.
{"property": "capture of carriers at a defect's level", "host": "zinc-blende ZnSe", "formula": "ZnSe", "space_group": "F-43m", "defect": "a vacancy of Zn", "symbol": "v_Zn", "level": "(-1/-2)", "series": ["Capture at the levels of v_Zn in zinc-blende ZnSe", "Capture at the (-1/-2) level of v_Zn in zinc-blende ZnSe, alone and with a neighbouring defect", "Capture at the (-1/-2) level of defects on a site of Zn in zinc-blende ZnSe", "Capture at the (-1/-2) level of a vacancy on a cation's site, in several hosts"], "method": "Every value is calculated by DFT, and not measured, in our plane-wave PAW DFT code. Each is under its method's name: the screened hybrid HSE06; DD-r²SCAN, which is r²SCAN with a share of 1/ε∞ = 0.156 of unscreened exact exchange; the middle-range hybrid HISS; or plain r²SCAN, whose gap is too narrow. The cell has 216 sites, on r²SCAN's lattice, with one mean-value k-point and smooth cutoffs centred on 300 eV (HSE06 and HISS) and 360 eV (DD-r²SCAN and r²SCAN). The defect's runs and the band edges take large frozen cores for Se. Each charge's start came from a search of many sites, shapes and spins in r²SCAN and HSE06, on an earlier build. HSE06 relaxed those starts. To find two states that a downhill path joins, one charge's structure is then given the other charge and relaxed. Each method relaxed both states at those spins, and followed each along the line through the minima, with closed shells kept unpolarised. Lower electronic states were searched for at both minima's structures, and not at the other points. The points take a looser SCF tolerance than the default, which moved a test's energy by under 0.2 meV. Where the carrier leaves its orbital on the defect, the difference of the two curves is extended as a straight line. Levels have Kumagai and Oba's correction (Phys. Rev. B 89, 195205), and count from that method's own band edges. The ions beyond the cell are added, as a second vibration that a point charge displaces, to the relaxation energies, Huang–Rhys factors, light, barriers and cross-sections. Cross-sections follow Alkauskas, Yan and Van de Walle (Phys. Rev. B 90, 075202), on each method's anharmonic curves. All take HSE06's electron–phonon coupling with the bands within 26 meV of the edge, uncorrected for the cell's charge, and a point charge's Sommerfeld factor at HSE06's harmonic mean mass. That analysis is by our own code. There is no spin–orbit coupling, dispersion term, vibrational entropy or narrowing of the gap by vibrations.", "lab_check": {"result": "This kind missed most of the marks that were set before it was compared with measurements. Only its levels passed. The figures are HSE06's, mostly for Si, Ge and GaN, and no gate oxide or silicon nitride was checked.", "levels": "Passed in HSE06 and DD-r²SCAN, and missed in the other two. 55 of 57 were found, and missed by 0.13 eV on average (10% of the gap), and by up to 0.67. DD-r²SCAN's missed by 0.13, HISS's by 0.18 and r²SCAN's by 0.28. Differences within a host missed by 0.14 eV, which is 90% of their mean size, though those over 0.2 eV had the right sign in 93% of pairs. The only three in oxides (Ga₂O₃ and ZnO) were all about 0.4 eV too shallow (34 to 71% of their depth). HSE06's gaps of GaN and AlN are 8% too narrow, and the other hybrids' 5 to 16% too wide. Oxides' gaps may be further off.", "relaxation_energies": "Missed. 20 were too large by 0.17 eV on average (53% of the measured mean), as an offset and not a factor, and the other hybrids' were larger still. In GaN about 0.07 eV of that comes from how the measured ones are defined. Changes within a host were good to 28%, and those over 0.1 eV had the right sign in 96% of pairs. Ten phonon energies were 37% too low, largely as they leave out the ions beyond the cell.", "light": "Missed. All 16 energies were too low, by 0.45 eV on average (17%; DD-r²SCAN's missed by 12% and HISS's by 11%) and by up to 1.3 in ZnO, though changes over 0.2 eV within a host all had the right sign. Ten widths in GaN were within 11% on average, but their order was unreliable.", "cross_sections": "Missed badly. 30 of 44 got a value. The 16 that release under three times their relaxation energy were off by a median factor of 10, and by up to 10⁵. The other 14 were off by a median factor of about 6,000, and by up to 10¹⁰ or more, nearly all too low, as were all 7 at attractive centres.", "barriers": "Missed. The cross-sections' own had a value for only 11, which missed by 0.02 eV on average, or as much as their size. Of the 16 classical barriers on the curves, 8 were under 0.1 eV, and the rest were 0.12 to 2.3 eV. So a high barrier or a small cross-section here doesn't show that the real capture is slow."}, "known_error": "A random sample, of 69 levels of 25 defects, was repeated in HSE06 in a cell about twice as large, at one k-point. In gaps over 2 eV the levels moved by 0.3% of the gap on average, the relaxation energies by 1.5% of their mean and the barriers by 5% of theirs. In narrower gaps those were 1.3%, 7% and 27%, the last mostly in a few cases. Cross-sections typically moved under twofold, but at worst by over 10⁵ (in Ge). By the later, fuller set of those repeats, about one in nine distances between the minima, and one in seven Huang–Rhys factors, moved by 10% or more. Searching 26 crossings in all coordinates changed their barriers by about 20% of their mean, and lowered 5 by over 0.1 eV. In a small cell, VASP's HSE06 repeated 172 sums of the two relaxation energies to 0.3% of their mean in the wider gaps, and to 0.5% in the narrower. In one more it ended in another electronic state, and was 55% higher. A barrier that rests on an extended curve is rough. Searching 61 defects again, with three times the random moves, found a lower state at 7 of their 183 stable charges (4%).", "definitions": "Q is the mass-weighted distance along the straight line from the higher charge's minimum (x = 0) to the lower's (x = 1). A charge's relaxation energy is its energy at the other's structure above its own minimum. Its phonon energy is from the cell's curvature along Q about that minimum, and its Huang–Rhys factor counts the phonons in its relaxation. A barrier on the curves is the least classical energy at which the two states meet, with the carrier at its band's edge. Tunnelling or a crossing off the line can make a real activation energy far lower, and a repulsive centre's field adds to it. Marcus's is (released − λ)²/4λ, for the mean relaxation energy λ, where the two are within twofold. A capture is inverted if it releases more than the final charge's relaxation energy. Light's energies are vertical ones, between the level and that band's edge. They're given where they lie in the gap and both charges keep the carrier on the defect, and don't show that it glows. A width is at half height, for a Gaussian. It takes one vibration along the line for all those in the cell, and so is narrower than they would give wherever soft and stiff ones both take part. A cross-section is for direct capture by many phonons alone, into one final structure, and is the coefficient over √(3kT/m), with the density-of-states mass. It leaves out capture through excited or hydrogen-like states, other vibrations, Auger capture and light, so a real one can be far larger. The carrier is taken to be in its band, though many oxides trap holes by themselves. A host's atom between the sites, with an empty site beside it, has sometimes just swung aside by about 1 Å, with its bonds whole. A small v is a vacancy.", "band_gap_eV": {"HSE06": 2.42, "DD-r²SCAN": 2.81, "HISS": 2.86, "r²SCAN": 1.87}, "level_above_valence_band_eV": {"HSE06": 0.66, "DD-r²SCAN": 0.81, "HISS": 0.86, "r²SCAN": 0.46}, "distance_between_the_minima_u½Å": {"HSE06": 3.53, "DD-r²SCAN": 3.7, "HISS": 4.36, "r²SCAN": 1.57}, "longest_move_of_an_atom_Å": {"HSE06": 0.2, "DD-r²SCAN": 0.23, "HISS": 0.3, "r²SCAN": 0.07}, "part_of_each_relaxation_energy_from_ions_beyond_the_cell_eV": 0.06, "states": [{"charge": -1, "net_spin_μB": 1, "structure_in_HSE06": "A 4-fold site of Zn is empty.", "relaxation_is_a_rough_one_from_an_extended_curve_in": "HSE06 and DD-r²SCAN", "relaxation_energy_eV": {"HSE06": 0.21, "DD-r²SCAN": 0.22, "HISS": 0.34, "r²SCAN": 0.1}, "phonon_energy_meV": {"HSE06": 11, "DD-r²SCAN": 11, "HISS": 12, "r²SCAN": 11}, "Huang_Rhys_factor": {"HSE06": 16.0, "DD-r²SCAN": 17.0, "HISS": 24.0, "r²SCAN": 5.1}}, {"charge": -2, "net_spin_μB": 0, "structure_in_HSE06": "A 4-fold site of Zn is empty.", "relaxation_energy_eV": {"HSE06": 0.32, "DD-r²SCAN": 0.36, "HISS": 0.48, "r²SCAN": 0.12}, "phonon_energy_meV": {"HSE06": 13, "DD-r²SCAN": 13, "HISS": 14, "r²SCAN": 14}, "Huang_Rhys_factor": {"HSE06": 22.0, "DD-r²SCAN": 24.0, "HISS": 33.0, "r²SCAN": 6.2}}], "electron_capture": {"reaction": "v_Zn(-1) + e⁻ → v_Zn(-2)", "centre": "repulsive", "energy_released_eV": {"HSE06": 1.76, "DD-r²SCAN": 2.0, "HISS": 2.0, "r²SCAN": 1.41}, "barrier_rests_on_an_extended_curve_in": "r²SCAN", "Marcus's_barrier_eV": {"HSE06": 2.1, "DD-r²SCAN": 2.5, "HISS": 1.57, "r²SCAN": "over 2.5"}, "emitted_light_eV": {"HSE06": 1.44, "DD-r²SCAN": 1.64, "HISS": 1.52, "r²SCAN": 1.29}, "its_width_at_0_K_eV": {"HSE06": 0.18, "DD-r²SCAN": 0.19, "HISS": 0.21, "r²SCAN": 0.13}, "absorbed_light_that_frees_the_carrier_eV": {"HISS": 2.33, "r²SCAN": 1.51}, "doubts_on_the_cross_section": "In HSE06 the capture releases over three times its relaxation energy, where one vibration gives far too little, and other routes usually take over.", "direct_multiphonon_cross_section_at_300_K_cm²": {"HSE06": "under 1e-24", "DD-r²SCAN": "under 1e-24", "HISS": "under 1e-24", "r²SCAN": "under 1e-24"}, "in_HSE06": {"coupling_eV_per_u½Å": 0.0025, "coupling_taken_at": "v_Zn(-1)", "Sommerfeld_factor_at_300_K": 0.054}}, "hole_capture": {"reaction": "v_Zn(-2) + h⁺ → v_Zn(-1)", "centre": "attractive", "energy_released_eV": {"HSE06": 0.66, "DD-r²SCAN": 0.81, "HISS": 0.86, "r²SCAN": 0.46}, "barrier_rests_on_an_extended_curve_in": "HSE06, DD-r²SCAN, HISS and r²SCAN", "barrier_on_the_curves_eV": {"HSE06": "0.2 to 0.3, by where the extension begins", "DD-r²SCAN": "0.3 to 0.5, by where the extension begins", "HISS": "0.2 to 0.4, by where the extension begins"}, "Marcus's_barrier_eV": {"HSE06": 0.15, "DD-r²SCAN": 0.23, "HISS": 0.13, "r²SCAN": 0.29}, "emitted_light_eV": {"HISS": 0.53, "r²SCAN": 0.37}, "its_width_at_0_K_eV": {"HISS": 0.14, "r²SCAN": 0.11}, "absorbed_light_that_frees_the_carrier_eV": {"HSE06": 0.99, "DD-r²SCAN": 1.17, "HISS": 1.34, "r²SCAN": 0.58}, "doubts_on_the_cross_section": "An attractive centre often captures much faster through its hydrogen-like states.", "direct_multiphonon_cross_section_at_300_K_cm²": {"r²SCAN": 5.3e-17}, "in_HSE06": {"coupling_eV_per_u½Å": 0.024, "coupling_taken_at": "v_Zn(-1)", "Sommerfeld_factor_at_300_K": 18.0}}, "agreement_between_methods": {"the_level_lies": {"in the gap's lower half": "HSE06, DD-r²SCAN, HISS and r²SCAN"}, "the_electron's_capture_is": {"inverted": "HSE06, DD-r²SCAN, HISS and r²SCAN"}, "the_hole's_capture_is": {"inverted": "HSE06, DD-r²SCAN, HISS and r²SCAN"}, "range_of_λ_among_the_hybrids_as_percent_of_its_mean": 44}, "atoms_in_HSE06": {"orbital_that_takes_the_carrier": "By Löwdin's projections at x = 0.5 and one k-point, which can make like atoms differ, it has 43% on Se4 (mostly p), 6% on Se2 (mostly p) and 6% on Se3 (mostly p), and 11% on the half of the atoms that is furthest from the defect.", "bonds_and_near_distances_that_change_most_Å_from_-1_to_-2": ["Se1–Se4 3.864 → 3.737", "Se4–Se3 3.858 → 3.742", "Se4–Se2 3.856 → 3.743", "Zn1–Se4 2.468 → 2.386", "Zn2–Se4 2.468 → 2.386", "Zn3–Se4 2.464 → 2.386", "Zn2–Se7 2.438 → 2.487", "Se6–Zn1 2.438 → 2.487", "Zn2–Se5 2.438 → 2.487"], "shortest_distances_between_a_vacancy's_neighbours_Å": ["Se–Se 3.72 → 3.73 (4.01 in the perfect crystal)", "Se–Se 3.72 → 3.73 (4.01 in the perfect crystal)", "Se–Se 3.73 → 3.74 (4.01 in the perfect crystal)", "Se–Se 3.86 → 3.74 (4.01 in the perfect crystal)", "Se–Se 3.86 → 3.74 (4.01 in the perfect crystal)", "Se–Se 3.86 → 3.74 (4.01 in the perfect crystal)"], "columns": "atom | place at x = 0, in Å from the defect's middle | move to x = 1, in Å | moments at x = 0 and 1, in μB | Bader charges likewise", "nearest_atoms": ["Se1 | -1.29 -1.29 1.34 | -0.03 -0.03 -0.02 | 0.03 0.00 | -0.79 -0.79", "Se2 | 1.35 -1.29 -1.29 | -0.03 -0.03 -0.03 | 0.04 0.00 | -0.79 -0.79", "Se3 | -1.29 1.35 -1.29 | -0.03 -0.03 -0.03 | 0.04 0.00 | -0.79 -0.79", "Se4 | 1.44 1.44 1.44 | -0.12 -0.12 -0.11 | 0.56 0.00 | -0.54 -0.79", "Zn1 | -0.07 2.82 2.82 | 0.15 -0.05 -0.05 | 0.01 0.00 | 0.85 0.84", "Zn2 | 2.82 -0.07 2.82 | -0.05 0.15 -0.05 | 0.01 0.00 | 0.85 0.84", "Zn3 | 2.82 2.82 -0.07 | -0.06 -0.06 0.15 | 0.01 0.00 | 0.85 0.84", "Se5 | 1.40 -1.44 4.25 | 0.02 0.03 -0.02 | 0.00 0.00 | -0.86 -0.86", "Se6 | -1.44 4.25 1.40 | 0.03 -0.02 0.02 | 0.00 0.00 | -0.85 -0.86", "Se7 | 4.25 -1.44 1.40 | -0.02 0.03 0.02 | 0.00 0.00 | -0.86 -0.86"]}, "curves_in_HSE06": {"columns": "x | Q in u½Å | the cell's energy in eV above its own minimum, of v_Zn(-1) | of v_Zn(-2). Brackets mark a point that the curve leaves out, as one charge's electrons are changing their state there or before it, and a dash one that wasn't obtained.", "points": ["-3.50 | -12.36 | 2.583 | (4.598)", "-2.58 | -9.11 | 1.396 | 3.061", "-1.74 | -6.13 | 0.615 | 1.864", "-0.94 | -3.32 | 0.171 | 0.966", "0.00 | 0.00 | 0.000 | 0.261", "0.25 | 0.88 | 0.010 | 0.147", "0.50 | 1.77 | 0.039 | 0.065", "0.75 | 2.65 | 0.082 | 0.016", "1.00 | 3.53 | (0.136) | 0.000", "1.73 | 6.11 | (0.300) | 0.138", "2.53 | 8.94 | – | 0.592", "3.37 | 11.90 | – | 1.393", "4.26 | 15.05 | – | 2.603"]}, "host_crystal": {"primitive_cell_Å": ["2.8333 -2.8333 0.0000", "-2.8333 0.0000 -2.8333", "2.8333 2.8333 0.0000"], "supercell_matrix": [[-3, 0, 3], [-3, 0, -3], [-3, -6, -3]], "nearest_image_Å": 17, "means_over_directions_in_r²SCAN": {"optical_permittivity": 6.41, "static_permittivity": 9.46, "mean_longitudinal_optical_phonon_meV": 31}, "masses_of_one_band_and_valley_in_HSE06": {"electron": {"density_of_states": 0.13, "harmonic_mean": 0.13}, "hole": {"density_of_states": 0.92, "harmonic_mean": 0.28}}}, "run_times": ["HSE06 relaxation and search for lower electronic states in our DFT code, 3 runs (215 atoms): 25 to 59 s each on one H100.", "HSE06 in our DFT code: both charges' relaxations, the points of both curves, and the searches for lower electronic states (215 atoms): 333 s on one H100.", "HSE06 relaxation of the perfect supercell, and band edges in the primitive cell, in our DFT code (216 atoms): 13 s on one H100.", "HSE06 electron–phonon couplings with the band edges in our DFT code (215 atoms): 174 s on one H100.", "DD-r²SCAN in our DFT code: both charges' relaxations, the points of both curves, and the searches for lower electronic states (215 atoms): 424 s on one H100.", "DD-r²SCAN relaxation of the perfect supercell, and band edges in the primitive cell, in our DFT code (216 atoms): 15 s on one H100.", "HISS in our DFT code: both charges' relaxations, the points of both curves, and the searches for lower electronic states (215 atoms): 438 s on one H100.", "HISS relaxation of the perfect supercell, and band edges in the primitive cell, in our DFT code (216 atoms): 26 s on one H100.", "r²SCAN in our DFT code: both charges' relaxations, the points of both curves, and the searches for lower electronic states (215 atoms): 1,546 s on 32 vCPUs (Intel Xeon).", "r²SCAN relaxation of the perfect supercell, and band edges in the primitive cell, in our DFT code (216 atoms): 143 s on 32 vCPUs (Intel Xeon)."]}